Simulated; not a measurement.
{"material": "amorphous SiO₂/largely crystalline HfO₂ with an oxide layer of 50% Tb and 50% Tm", "family": "dipole layers between amorphous silica and largely crystalline hafnia", "design": {"dopant": "Tb", "codopant": "Tm", "share": 50}, "added_cations_1e14_per_cm2": {"Tb": 3.63, "Tm": 3.63}, "method": "Learned potentials made this structure. NEP89 quenched the two films, and PET-MAD relaxed them, and then, with every mass set to 25 u, melted the middle of the stack at 5000 K, held it at 3200 K for 4.5 ps, cooled it to 1400 K in 9 ps and then to 100 K, and relaxed it. r²SCAN in our DFT code at 500 eV (PAW, Γ point, dipole correction) then relaxed it for up to 12 steps, towards 0.12 eV/Å. Atoms tagged 0 stayed where the potentials put them, and those tagged 2 moved as one body. The undoped stacks' and crystalline oxides' values were calculated beforehand in our DFT code, with the same PAW files. A threshold shift is the vacuum step of a blank, which is the same stack with a layer of HfO₂, less this stack's. The learned potential is poor for open 4f shells, so it melted Y in place of Tb, and only the DFT relaxation tells the two apart. There Tb is trivalent, with its 4f electrons held in the core, so their levels are left out of the gap. The learned potential is poor for open 4f shells, so it melted Lu in place of Tm, and only the DFT relaxation tells the two apart. There Tm is trivalent, with its 4f electrons held in the core, so their levels are left out of the gap.", "check_against_measurements": "This method missed its check: for six elements, differences between mean shifts were 0.32 V off, where 0.25 was allowed and predicting no change gives 0.44. That supports a large change's direction, and not its size. The other quantities are unchecked. No measured shift was compared for Tb. No measured shift was compared for Tm.", "limits": "There is no silicon channel, gate metal or fixed charge, and the layer was put at the interface by hand. The potentials have no explicit long-range electrostatics. PET-MAD's energies favour large dipoles more than r²SCAN's do, so it probably exaggerates differences between layers. The slab's free faces can set its gap. The melt's height is fixed by an assumed volume for each oxide, which the added thickness mostly repeats.", "note": "This is one small glass. Its step scatters from glass to glass by 0.6 to 1.2 V, depending on the layer, so only the mean of many is a prediction. A state's shares are as our DFT code divides it among the atoms, and another division would give other shares.", "caution": "Some of these results are doubtful; see the notes after them.", "zero_of_the_shifts": "The blank only adds HfO₂ to HfO₂, which should shift nothing, yet its vacuum step lies 0.26 ± 0.05 V from that of the stack with no layer, for an unknown cause. So the zero of these shifts is unsure by about that much, and those from the blank were mostly more negative than the measured ones.", "threshold_shift_of_all_cells_V": {"mean": -0.295, "standard_error": 0.077, "cells": 128, "mean_from_the_stack_with_no_layer": -0.03}, "r2SCAN": {"vacuum_step_hafnia_less_silica_eV": 1.972, "slab_gap_eV": 2.314, "highest_filled_state_shares": {"Si": 0.0, "O": 0.95, "Hf": 0.05, "Tb": 0.0, "Tm": 0.0}, "lowest_empty_state_shares": {"Si": 0.22, "O": 0.69, "Hf": 0.0, "Tb": 0.0, "Tm": 0.08}, "threshold_shift_V": -3.751, "largest_force_left_eV_per_angstrom": 0.083, "dopants": {"Tb": {"effective_coordination_number": 5.48, "oxygen_bond_angstrom": 2.283, "share_of_its_oxygens_on_Si": 0.55, "share_of_its_oxygens_on_Hf": 0.5}, "Tm": {"effective_coordination_number": 4.24, "oxygen_bond_angstrom": 2.154, "share_of_its_oxygens_on_Si": 0.56, "share_of_its_oxygens_on_Hf": 0.38}}, "Si_O_Si_bridges": 40, "oxygens_on_one_Si": 16, "O_O_bonds": 0}, "structure_from_the_learned_potentials": {"cell_angstrom": [10.5, 10.5, 29.0], "elements": "Si O O Si O O O O O O O O O O Si O O O O Si O Si O Si O O O Si O O Si O Si Si O O O O O Si O O Si Si Si Si Si O O O O O O Si Si O O O Si Si Si Si O O O O O O Si Si O O O O O Hf O O Hf Hf O O O Hf Hf O Hf O Hf O O Hf O O O O O O O O O O Hf Hf O Hf O Hf Hf Hf O O Hf O O O O O O O O Hf O O O O O O Hf O O Hf O Hf Hf O Hf O Hf Hf Hf O O O Tb Tm O O Tm Tb O O O O Tm O O O O O Tb Tm Tb O", "tags": "01100000110010110111111101010010011001101110101111100110110000110000011012222112121222122211122222122121112111112111221112112121122211112221212211111111111111111111", "positions_angstrom": [[5.218, 5.362, 8.0], [1.731, 6.774, 11.659], [8.219, 3.833, 9.261], [4.324, 3.213, 6.111], [1.137, 1.319, 5.927], [6.629, 0.207, 6.129], [0.399, 10.289, 8.081], [4.559, 6.758, 7.441], [1.483, 4.575, 13.129], [2.585, 1.316, 13.534], [2.836, 3.386, 5.469], [2.194, 7.564, 6.657], [0.964, 8.683, 10.059], [7.838, 1.337, 8.246], [0.887, 3.075, 9.23], [8.868, 6.317, 9.903], [4.456, 1.588, 6.24], [8.952, 8.933, 9.696], [5.135, 8.001, 12.973], [8.68, 2.34, 12.426], [5.366, 5.435, 9.59], [4.329, 9.813, 9.507], [3.399, 0.397, 10.224], [7.132, 0.182, 13.917], [0.028, 6.51, 5.508], [10.064, 1.566, 12.782], [10.154, 7.907, 7.662], [0.895, 8.123, 11.618], [5.563, 3.87, 5.235], [4.366, 4.037, 7.533], [4.55, 7.102, 14.207], [4.326, 9.26, 6.288], [7.028, 4.199, 5.937], [9.309, 5.02, 9.117], [9.82, 7.745, 11.902], [3.38, 8.829, 8.653], [7.637, 2.713, 6.145], [5.3, 9.073, 10.521], [5.105, 3.007, 10.365], [1.472, 2.885, 6.205], [0.305, 4.531, 9.588], [7.466, 1.749, 13.442], [6.091, 8.672, 11.888], [0.607, 7.782, 6.339], [2.513, 5.556, 12.381], [0.201, 0.11, 6.46], [8.68, 7.679, 10.739], [7.234, 7.647, 11.393], [1.967, 0.77, 18.395], [8.726, 3.865, 12.922], [6.831, 9.964, 12.49], [1.792, 2.91, 7.797], [9.182, 0.542, 6.148], [5.044, 4.51, 10.974], [8.525, 2.249, 9.402], [9.522, 5.233, 7.558], [8.203, 1.881, 10.922], [3.434, 6.137, 13.569], [10.381, 8.952, 8.894], [7.81, 1.194, 6.645], [5.103, 0.162, 6.681], [3.623, 8.076, 7.227], [10.131, 2.072, 9.13], [1.957, 2.588, 10.299], [5.194, 0.178, 8.289], [0.514, 9.245, 5.624], [6.644, 5.122, 7.232], [0.252, 3.848, 5.732], [9.777, 5.136, 5.971], [1.344, 1.384, 17.087], [3.456, 4.862, 11.259], [8.309, 4.967, 5.249], [8.602, 1.913, 19.402], [5.542, 8.472, 21.94], [5.543, 5.753, 21.756], [2.045, 7.007, 23.338], [2.044, 5.754, 21.756], [6.084, 10.391, 15.066], [9.074, 5.635, 19.584], [5.54, 1.752, 23.329], [7.186, 9.749, 20.127], [3.79, 0.459, 23.694], [4.409, 9.814, 17.949], [7.291, 9.59, 22.226], [0.292, 4.344, 22.244], [2.039, 3.227, 21.947], [7.447, 9.54, 16.477], [7.288, 2.899, 23.764], [9.038, 1.752, 23.332], [9.041, 3.23, 21.951], [7.752, 2.465, 16.116], [7.412, 2.708, 18.036], [0.25, 3.536, 15.196], [7.29, 8.153, 23.76], [2.035, 0.503, 21.743], [9.045, 5.758, 21.762], [9.038, 0.505, 21.743], [2.043, 8.474, 21.94], [9.017, 4.357, 18.042], [0.289, 2.898, 23.765], [5.54, 0.501, 21.742], [7.095, 0.388, 17.927], [3.791, 4.342, 22.236], [2.082, 9.523, 19.275], [0.339, 4.64, 20.127], [5.77, 5.588, 19.57], [3.793, 8.155, 23.759], [1.994, 5.83, 19.619], [6.893, 6.321, 16.693], [0.347, 4.151, 17.174], [3.848, 4.775, 19.969], [5.403, 2.176, 18.716], [5.542, 7.006, 23.339], [5.903, 4.678, 12.288], [3.791, 9.944, 20.233], [2.886, 7.581, 19.192], [7.288, 0.457, 23.699], [3.795, 5.71, 23.711], [1.029, 0.521, 15.748], [0.07, 6.826, 18.786], [7.309, 4.437, 20.152], [3.792, 9.59, 22.222], [7.377, 6.671, 18.847], [0.069, 5.87, 16.224], [7.292, 5.71, 23.716], [10.397, 2.086, 17.36], [9.042, 8.476, 21.948], [0.236, 9.664, 20.061], [8.902, 0.027, 19.413], [5.542, 3.226, 21.945], [0.3, 5.711, 23.719], [2.038, 1.752, 23.331], [8.398, 7.655, 16.362], [5.485, 0.275, 19.383], [3.975, 8.046, 17.3], [0.401, 8.081, 14.949], [0.293, 9.592, 22.224], [0.287, 0.457, 23.699], [9.044, 7.009, 23.344], [10.396, 7.848, 16.851], [7.291, 4.344, 22.241], [3.701, 8.096, 15.21], [3.789, 2.9, 23.76], [0.296, 8.155, 23.758], [6.47, 3.989, 14.306], [3.752, 2.201, 9.199], [6.28, 4.442, 17.722], [2.302, 2.634, 16.648], [1.931, 9.366, 14.776], [1.559, 0.921, 11.857], [1.475, 9.296, 12.548], [5.621, 6.204, 14.989], [2.112, 4.841, 17.899], [6.001, 8.19, 16.749], [9.883, 5.268, 14.275], [9.365, 9.638, 17.578], [4.456, 3.586, 15.308], [1.868, 8.728, 17.199], [7.964, 5.233, 15.264], [4.79, 6.267, 17.839], [9.556, 1.632, 15.244], [2.512, 3.129, 14.526], [4.11, 3.722, 17.503], [8.5, 10.21, 14.712]]}, "structure_after_r2SCAN": {"cell_angstrom": [10.5, 10.5, 29.0], "elements": "Si O O Si O O O O O O O O O O Si O O O O Si O Si O Si O O O Si O O Si O Si Si O O O O O Si O O Si Si Si Si Si O O O O O O Si Si O O O Si Si Si Si O O O O O O Si Si O O O O O Hf O O Hf Hf O O O Hf Hf O Hf O Hf O O Hf O O O O O O O O O O Hf Hf O Hf O Hf Hf Hf O O Hf O O O O O O O O Hf O O O O O O Hf O O Hf O Hf Hf O Hf O Hf Hf Hf O O O Tb Tm O O Tm Tb O O O O Tm O O O O O Tb Tm Tb O", "tags": "01100000110010110111111101010010011001101110101111100110110000110000011012222112121222122211122222122121112111112111221112112121122211112221212211111111111111111111", "positions_angstrom": [[5.218, 5.362, 8.0], [2.046, 6.742, 11.446], [8.248, 3.82, 9.29], [4.324, 3.213, 6.111], [1.137, 1.319, 5.927], [6.629, 0.207, 6.129], [0.399, 10.289, 8.081], [4.559, 6.758, 7.441], [1.521, 4.489, 12.82], [2.744, 1.316, 13.387], [2.836, 3.386, 5.469], [2.194, 7.564, 6.657], [1.029, 8.647, 9.978], [7.838, 1.337, 8.246], [0.905, 3.046, 9.226], [8.904, 6.311, 9.878], [4.456, 1.588, 6.24], [9.008, 8.924, 9.763], [5.114, 7.791, 12.762], [8.762, 2.219, 12.349], [5.441, 5.461, 9.566], [4.397, 9.755, 9.513], [3.543, 0.351, 10.289], [7.135, 0.161, 13.819], [0.028, 6.51, 5.508], [10.12, 1.408, 12.721], [10.154, 7.907, 7.662], [1.113, 8.037, 11.518], [5.563, 3.87, 5.235], [4.366, 4.037, 7.533], [4.666, 6.861, 14.043], [4.326, 9.26, 6.288], [7.028, 4.199, 5.937], [9.342, 4.998, 9.126], [10.059, 7.585, 11.847], [3.38, 8.829, 8.653], [7.637, 2.713, 6.145], [5.429, 8.905, 10.371], [5.336, 2.961, 10.171], [1.472, 2.885, 6.205], [0.345, 4.513, 9.579], [7.499, 1.704, 13.313], [6.13, 8.576, 11.82], [0.607, 7.782, 6.339], [2.642, 5.42, 12.176], [0.201, 0.11, 6.46], [8.817, 7.636, 10.79], [7.409, 7.639, 11.506], [2.317, 0.78, 18.215], [8.875, 3.767, 12.693], [6.678, 9.953, 12.421], [1.792, 2.91, 7.797], [9.182, 0.542, 6.148], [5.21, 4.421, 10.878], [8.545, 2.231, 9.388], [9.522, 5.233, 7.558], [8.278, 1.724, 10.86], [3.571, 5.809, 13.448], [10.381, 8.952, 8.894], [7.81, 1.194, 6.645], [5.103, 0.162, 6.681], [3.623, 8.076, 7.227], [10.138, 2.082, 9.035], [1.968, 2.485, 10.254], [5.194, 0.178, 8.289], [0.514, 9.245, 5.624], [6.644, 5.122, 7.232], [0.252, 3.848, 5.732], [9.777, 5.136, 5.971], [1.608, 1.391, 16.949], [3.576, 4.642, 11.091], [8.309, 4.967, 5.249], [8.87, 1.86, 19.186], [5.799, 8.34, 21.665], [5.8, 5.621, 21.48], [2.302, 6.875, 23.062], [2.302, 5.622, 21.48], [6.141, 10.414, 15.017], [9.316, 5.562, 19.34], [5.797, 1.62, 23.054], [7.447, 9.632, 19.845], [4.047, 0.327, 23.418], [4.691, 9.723, 17.714], [7.548, 9.457, 21.95], [0.55, 4.212, 21.968], [2.296, 3.095, 21.672], [7.627, 9.465, 16.304], [7.546, 2.767, 23.488], [9.296, 1.62, 23.056], [9.299, 3.098, 21.675], [7.978, 2.428, 15.932], [7.636, 2.665, 17.872], [0.414, 3.445, 14.996], [7.548, 8.021, 23.484], [2.292, 0.371, 21.467], [9.303, 5.626, 21.486], [9.296, 0.373, 21.467], [2.301, 8.342, 21.664], [9.221, 4.348, 17.754], [0.547, 2.766, 23.489], [5.797, 0.369, 21.466], [7.351, 0.364, 17.712], [4.049, 4.21, 21.96], [2.348, 9.497, 19.046], [0.593, 4.546, 19.81], [6.022, 5.505, 19.341], [4.051, 8.023, 23.483], [2.241, 5.765, 19.368], [7.135, 6.242, 16.492], [0.574, 4.162, 16.96], [4.078, 4.668, 19.692], [5.65, 2.114, 18.53], [5.8, 6.873, 23.063], [6.045, 4.595, 12.184], [4.072, 9.835, 19.979], [3.108, 7.527, 18.952], [7.546, 0.325, 23.423], [4.052, 5.578, 23.435], [1.3, 0.506, 15.63], [0.295, 6.741, 18.512], [7.559, 4.308, 19.857], [4.05, 9.458, 21.946], [7.609, 6.601, 18.646], [0.347, 5.848, 15.908], [7.55, 5.578, 23.44], [10.664, 2.079, 17.237], [9.3, 8.344, 21.672], [0.482, 9.572, 19.774], [9.156, -0.022, 19.177], [5.8, 3.094, 21.669], [0.557, 5.579, 23.444], [2.296, 1.62, 23.055], [8.633, 7.597, 16.201], [5.745, 0.199, 19.17], [4.208, 7.953, 17.116], [0.606, 8.198, 14.754], [0.551, 9.46, 21.948], [0.544, 0.325, 23.424], [9.302, 6.877, 23.069], [10.624, 7.816, 16.627], [7.549, 4.212, 21.966], [3.839, 7.85, 15.041], [4.047, 2.767, 23.484], [0.554, 8.023, 23.482], [6.651, 3.855, 14.242], [3.817, 2.156, 9.218], [6.51, 4.378, 17.458], [2.505, 2.654, 16.451], [2.239, 9.354, 14.697], [1.603, 0.83, 11.81], [1.718, 9.2, 12.428], [5.819, 6.061, 14.789], [2.369, 4.885, 17.6], [6.215, 8.081, 16.479], [10.043, 5.149, 14.036], [9.604, 9.657, 17.274], [4.642, 3.517, 15.142], [2.117, 8.721, 16.97], [8.176, 5.183, 15.054], [5.039, 6.2, 17.655], [9.774, 1.464, 15.174], [2.699, 3.157, 14.357], [4.328, 3.661, 17.364], [8.538, 10.125, 14.49]]}, "notes_on_the_results": {"known_limit": "Where our DFT code holds a lanthanide's 4f shell in the core, it uses pslibrary's PAW files with an added f projector. That projector was set by agreement with VASP, so a repeat in VASP isn't wholly independent. "}, "run_times": ["melt and quench of 2 cells with the learned potential PET-MAD, 64 runs (164 atoms): 1,967 to 5,433 s each on 4 vCPUs (AMD EPYC, Intel Xeon).", "r²SCAN relaxation in our DFT code, 128 runs (164 atoms): 155 to 978 s each on 16 vCPUs (AMD EPYC, Intel Xeon).", "HSE06 single point in our DFT code, 4 runs (164 atoms): 608 to 1,750 s each on 16 vCPUs (AMD EPYC, Intel Xeon)."]}